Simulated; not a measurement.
{"formula": "TiCuZn6", "space_group": "P4/mmm", "property": "Bader charges", "method": {"name": "r²SCAN, with Bader's analysis of the density", "program": "our DFT code", "known_error": "In our tests on over 100 crystals, our DFT code's and VASP's mean charges of an element differed by 0.01 e in the median, and by about 0.3 e at most, in perchlorates, where our DFT code's match a calculation with all the electrons."}, "notes": ["Sites are numbered by element in the order of the structure's list, and are given only where an element's atoms differ by 0.05 e or more.", "A Bader charge is not an oxidation state: in a salt it's usually smaller, and in an alloy it also counts how the atoms share the space.", "Our own script averages the atoms' charges, and gives any maximum of the density on a bond between two like atoms of a non-metal or metalloid to those atoms.", "Electrons between the atoms, as in an electride, count as an atom's unless the density has a maximum there."], "caution": "The crystal's structure or ground state is in some doubt; see the notes after the results.", "structure": {"cell": {"a": 4.028, "c": 6.844}, "sites": [["Ti", "1a", 0, 0, 0], ["Cu", "1b", 0, 0, 0.5], ["Zn", "1c", 0.5, 0.5, 0], ["Zn", "1d", 0.5, 0.5, 0.5], ["Zn", "4i", 0, 0.5, 0.2627]], "relaxed_in": "r²SCAN", "starting_structure": "a calculated one from the Alexandria database"}, "values": {"mean_charges_e": {"Ti": 1.19, "Cu": -0.22, "Zn": -0.16}, "charges_of_unlike_sites_e": {"Zn1": -0.24, "Zn2": 0.05, "Zn3": -0.19}, "mean_basin_volumes_Å3": {"Ti": 11.2, "Cu": 13.4, "Zn": 14.4}}, "ground_state": {"method": "r²SCAN", "program": "our DFT code", "energy_above_hull_meV_per_atom": 33, "magnetic_order": "ferromagnetic"}, "notes_on_the_results": {"notes": ["The remaining notes are on the crystal's structure and ground state.", "DFT often gives a metal weak moments that the real one lacks, so this one's may not be real."]}, "run_times": {"this_property": ["Our DFT code, r²SCAN single point with Bader charges (8 atoms, 720 k-points, spin-polarised): 76 s on 4 vCPUs (AMD EPYC)."]}}